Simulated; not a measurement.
{"formula": "Ta2CuGa3", "space_group": "P6_3/mmc", "property": "plasma frequency and Fermi velocity", "method": {"name": "r²SCAN", "program": "The DFT code and BoltzTraP2 26.3.1", "known_error": "In our tests on 28 metals, its plasma frequencies missed the measured ones by 13% in the median and were mostly too high, most of all in the magnets Fe and FeSn, at 1.7 and 2.6 times the measured."}, "notes": ["BoltzTraP2 interpolated the bands from 259 irreducible k-points. The sums over the Fermi surface are at 300 K, without spin–orbit coupling. The plasma frequency is Drude's, unscreened. All electrons are taken to have one mean free path λ, which isn't calculated. Correlations that make electrons heavier are left out."], "structure": {"cell": {"a": 5.053, "c": 7.937}, "sites": [["Ta", "4f", "1/3", "2/3", 0.0669], ["Cu", "2a", 0, 0, 0], ["Ga", "6h", 0.8299, 0.6598, 0.25]], "relaxed_in": "r²SCAN", "starting_structure": "a calculated one from the Alexandria database"}, "values": {"plasma_frequency_eV": 2.62, "rms_fermi_velocity_1e5_m_per_s": 4.63, "resistivity_times_mean_free_path_1e-16_ohm_m2": 35.1, "lowest_plasma_frequency_eV": 2.28, "highest_plasma_frequency_eV": 3.19, "resistivity_times_mean_free_path_along_best_axis_1e-16_ohm_m2": 25.0, "resistivity_times_mean_free_path_along_worst_axis_1e-16_ohm_m2": 44.0}, "ground_state": {"method": "r²SCAN", "program": "dft", "energy_above_hull_meV_per_atom": 0, "magnetic_order": "none"}, "notes_on_the_results": {"notes": ["The plasma frequency is 2.28 eV in the ab plane and 3.19 along c, with a root mean square of 2.62. On their own k-mesh, these sums have 0.18 states per eV and atom at the Fermi level.", "The resistivity times λ is 44.0 × 10⁻¹⁶ Ω m² in the ab plane and 25.0 along c, with a harmonic mean of 35.1."]}, "run_times": {"this_property": ["r²SCAN single point with band energies (12 atoms, 320 k-points, bands at 48 k-points): 23 s on 4 vCPUs (Intel Xeon).", "r²SCAN single point with band energies, 4 runs (12 atoms, 320 k-points): from 7 s (bands at 105 k-points) to 21 s (bands at 320 k-points) on 16 vCPUs (AMD EPYC), summing to 58 s.", "BoltzTraP2, band interpolation and Boltzmann transport, 3 runs (12 atoms, 5 bands): from 3 s (259 irreducible k-points) to 4 s (105 irreducible k-points) on 4 vCPUs (AMD EPYC), summing to 11 s.", "Together these used 18 vCPU-minutes."]}}